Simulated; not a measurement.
{"material": "amorphous Nb₀.₈Si₀.₂O₂.₄ on 4H-SiC", "family": "amorphous insulators on GaN and silicon carbide", "design": {"channel": "4H-SiC", "host": "Nb", "guest": "Si", "share": 0.2, "nitrogen": 0}, "what": "one periodic stack of amorphous Nb₀.₈Si₀.₂O₂.₄ and 4H-SiC(0001), with two interfaces", "formula": "Nb24C120H24O84Si126", "method": "Quenched from the melt with the learned potential PET-MAD, and partly relaxed in r²SCAN with the channel's inner planes held. The barriers use this stack's line-up, HSE06 edges for the channel, and dielectric-dependent PBE0 edges for the vibrating glass. The channel is two mirrored halves, whose backs are capped with hydrogen and face each other across a gap.", "check_against_measurements": {"summary": "Barriers for holes were compared with 18 photoemission values from three groups, mostly of simple oxides on GaN. A change of insulator within one group's values was 0.63 eV off, against 1.03 eV for predicting no change, but among the metal oxides alone it was hardly better than predicting no change. Barriers for electrons failed the same check (1.6 eV off, no better than no change), and oxynitrides, the interface's own dipole and the other properties are unchecked.", "properties": {"barrier for holes": {"bar": "missed, with an error in a change of 0.63 eV, where 0.5 was allowed and predicting no change gives 1.03", "least_change_taken_as_resolved": "0.65 eV"}}, "failed": {"barrier for electrons": "an error in a change of 1.63 eV, against a bar of 0.50 and 1.60 for predicting no change"}}, "known_limit": "Against 12 measured cases on GaN and SiC, ten of this method's conduction edges were within about 0.8 eV, as often high as low. MgO's was about 3 eV too low, and that of an oxide of Al and Ti 1.5 eV too high. So a change in the barrier for electrons between insulators was no better than predicting none.", "caveats": ["By our own rule, a cell is partly crystallised if its cations' strongest Bragg peak is over half a perfect crystal's. Glassy ones have 0.15 to 0.4 of it, and some lie between.", "The hybrid's gaps of these glasses can miss those of real films by about 2 eV either way. Silica's is 9.9 eV against a measured 8.9 (Afanas'ev and Stesmans, 2000), and MgO's barriers on GaN are 2.3 eV for holes and 0.1 for electrons, against a measured 1.2 and 2.8 (Supardan and colleagues, 2019)."], "quench_ps": 13.8, "partly_crystallised": false, "strongest_bragg_peak_of_the_cations": 0.27, "barriers_ev": {"electrons": 0.661, "holes": 1.896}, "r2scan_gap_at_one_k_point_ev": 2.686, "largest_force_left_ev_angstrom": 0.099, "structure_from_learned_potential": {"lattice_angstrom": [[9.228, 5.328, 0.0], [-9.228, 5.328, 0.0], [0.0, 0.0, 51.386]], "sites_fractional": [["Si", 0.0016, 0.5036, 0.5328], ["Si", 0.1687, 0.845, 0.5363], ["Si", 0.9943, 0.0032, 0.5319], ["Si", 0.166, 0.3333, 0.5325], ["Si", 0.3329, 0.6694, 0.5334], ["Si", 0.336, 0.1781, 0.5318], ["Si", 0.5028, 0.5099, 0.534], ["Si", 0.6686, 0.8407, 0.5333], ["Si", 0.5078, 0.0067, 0.5334], ["Si", 0.6648, 0.3344, 0.5334], ["Si", 0.8309, 0.6702, 0.534], ["Si", 0.835, 0.1734, 0.5323], ["C", 0.1677, 0.6755, 0.5226], ["C", 0.3369, 0.0071, 0.5227], ["C", 0.1644, 0.1677, 0.5202], ["C", 0.3327, 0.5016, 0.5214], ["C", 0.4995, 0.8358, 0.5214], ["C", 0.5037, 0.3431, 0.5209], ["C", 0.6674, 0.673, 0.521], ["C", 0.831, 0.0054, 0.5198], ["C", 0.6693, 0.1727, 0.5201], ["C", 0.833, 0.5031, 0.522], ["C", 0.0002, 0.8368, 0.5222], ["C", 0.0029, 0.3378, 0.5205], ["Si", 0.1669, 0.669, 0.485], ["Si", 0.3337, 0.0006, 0.485], ["Si", 0.166, 0.1668, 0.4838], ["Si", 0.3334, 0.5001, 0.4844], ["Si", 0.5, 0.8336, 0.4845], ["Si", 0.5011, 0.3355, 0.4843], ["Si", 0.6666, 0.6676, 0.4844], ["Si", 0.8325, 0.0007, 0.4838], ["Si", 0.6671, 0.1676, 0.484], ["Si", 0.8329, 0.5003, 0.4847], ["Si", 0.0002, 0.8335, 0.4848], ["Si", 0.0005, 0.3339, 0.484], ["C", 0.1667, 0.5, 0.4722], ["C", 0.3333, 0.8333, 0.4722], ["C", 0.1667, 1.0, 0.4722], ["C", 0.3333, 0.3333, 0.4722], ["C", 0.5, 0.6667, 0.4722], ["C", 0.5, 0.1667, 0.4722], ["C", 0.6667, 0.5, 0.4722], ["C", 0.8333, 0.8333, 0.4722], ["C", 0.6667, 1.0, 0.4722], ["C", 0.8333, 0.3333, 0.4722], ["C", 0.0, 0.6667, 0.4722], ["C", 0.0, 0.1667, 0.4722], ["Si", 0.1667, 0.5, 0.4353], ["Si", 0.3333, 0.8333, 0.4353], ["Si", 0.1667, 1.0, 0.4353], ["Si", 0.3333, 0.3333, 0.4353], ["Si", 0.5, 0.6667, 0.4353], ["Si", 0.5, 0.1667, 0.4353], ["Si", 0.6667, 0.5, 0.4353], ["Si", 0.8333, 0.8333, 0.4353], ["Si", 0.6667, 1.0, 0.4353], ["Si", 0.8333, 0.3333, 0.4353], ["Si", 0.0, 0.6667, 0.4353], ["Si", 0.0, 0.1667, 0.4353], ["C", 0.1667, 0.6667, 0.423], ["C", 0.3333, 0.0, 0.423], ["C", 0.1667, 0.1667, 0.423], ["C", 0.3333, 0.5, 0.423], ["C", 0.5, 0.8333, 0.423], ["C", 0.5, 0.3333, 0.423], ["C", 0.6667, 0.6667, 0.423], ["C", 0.8333, 0.0, 0.423], ["C", 0.6667, 0.1667, 0.423], ["C", 0.8333, 0.5, 0.423], ["C", 0.0, 0.8333, 0.423], ["C", 0.0, 0.3333, 0.423], ["Si", 0.1667, 0.6667, 0.3863], ["Si", 0.3333, 0.0, 0.3863], ["Si", 0.1667, 0.1667, 0.3863], ["Si", 0.3333, 0.5, 0.3863], ["Si", 0.5, 0.8333, 0.3863], ["Si", 0.5, 0.3333, 0.3863], ["Si", 0.6667, 0.6667, 0.3863], ["Si", 0.8333, 0.0, 0.3863], ["Si", 0.6667, 0.1667, 0.3863], ["Si", 0.8333, 0.5, 0.3863], ["Si", 0.0, 0.8333, 0.3863], ["Si", 0.0, 0.3333, 0.3863], ["C", 1.0, 0.5, 0.3742], ["C", 0.1667, 0.8333, 0.3742], ["C", 0.0, 0.0, 0.3742], ["C", 0.1667, 0.3333, 0.3742], ["C", 0.3333, 0.6667, 0.3742], ["C", 0.3333, 0.1667, 0.3742], ["C", 0.5, 0.5, 0.3742], ["C", 0.6667, 0.8333, 0.3742], ["C", 0.5, 1.0, 0.3742], ["C", 0.6667, 0.3333, 0.3742], ["C", 0.8333, 0.6667, 0.3742], ["C", 0.8333, 0.1667, 0.3742], ["Si", 1.0, 0.5, 0.3373], ["Si", 0.1667, 0.8333, 0.3373], ["Si", 0.0, 0.0, 0.3373], ["Si", 0.1667, 0.3333, 0.3373], ["Si", 0.3333, 0.6667, 0.3373], ["Si", 0.3333, 0.1667, 0.3373], ["Si", 0.5, 0.5, 0.3373], ["Si", 0.6667, 0.8333, 0.3373], ["Si", 0.5, 1.0, 0.3373], ["Si", 0.6667, 0.3333, 0.3373], ["Si", 0.8333, 0.6667, 0.3373], ["Si", 0.8333, 0.1667, 0.3373], ["C", 0.1667, 0.6667, 0.325], ["C", 0.3333, 0.0, 0.325], ["C", 0.1667, 0.1667, 0.325], ["C", 0.3333, 0.5, 0.325], ["C", 0.5, 0.8333, 0.325], ["C", 0.5, 0.3333, 0.325], ["C", 0.6667, 0.6667, 0.325], ["C", 0.8333, 0.0, 0.325], ["C", 0.6667, 0.1667, 0.325], ["C", 0.8333, 0.5, 0.325], ["C", 0.0, 0.8333, 0.325], ["C", 0.0, 0.3333, 0.325], ["H", 0.1667, 0.6667, 0.3042], ["H", 0.3333, 0.0, 0.3042], ["H", 0.1667, 0.1667, 0.3042], ["H", 0.3333, 0.5, 0.3042], ["H", 0.5, 0.8333, 0.3042], ["H", 0.5, 0.3333, 0.3042], ["H", 0.6667, 0.6667, 0.3042], ["H", 0.8333, 0.0, 0.3042], ["H", 0.6667, 0.1667, 0.3042], ["H", 0.8333, 0.5, 0.3042], ["H", 0.0, 0.8333, 0.3042], ["H", 0.0, 0.3333, 0.3042], ["Si", 0.9946, 0.4977, 0.999], ["Si", 0.1654, 0.8341, 0.0002], ["Si", 0.0022, 0.0046, 0.0008], ["Si", 0.1663, 0.3358, 0.0007], ["Si", 0.3325, 0.6674, 0.9999], ["Si", 0.3347, 0.1701, 0.0004], ["Si", 0.4972, 0.4989, 0.0], ["Si", 0.667, 0.8389, 0.9994], ["Si", 0.4986, 0.003, 0.0007], ["Si", 0.6668, 0.3359, 0.9998], ["Si", 0.8336, 0.6707, 0.999], ["Si", 0.8294, 0.1651, 0.0003], ["C", 0.1637, 0.6652, 0.0115], ["C", 0.3314, 0.0017, 0.0123], ["C", 0.1683, 0.1702, 0.0127], ["C", 0.3325, 0.5021, 0.0123], ["C", 0.4993, 0.835, 0.0121], ["C", 0.5011, 0.3351, 0.0125], ["C", 0.6652, 0.6693, 0.0107], ["C", 0.8334, 0.0012, 0.0125], ["C", 0.6655, 0.1688, 0.0124], ["C", 0.8323, 0.5033, 0.0118], ["C", 0.9998, 0.8354, 0.0118], ["C", 0.9976, 0.3328, 0.0115], ["Si", 0.1659, 0.6661, 0.0487], ["Si", 0.3329, 0.0003, 0.0491], ["Si", 0.167, 0.1673, 0.0493], ["Si", 0.3332, 0.5005, 0.0491], ["Si", 0.5, 0.8334, 0.0489], ["Si", 0.5004, 0.3336, 0.0491], ["Si", 0.6664, 0.6672, 0.0484], ["Si", 0.8332, 0.0001, 0.0491], ["Si", 0.6664, 0.1671, 0.0491], ["Si", 0.8332, 0.5009, 0.0487], ["Si", 0.9999, 0.8333, 0.0489], ["Si", 0.9995, 0.3333, 0.0488], ["C", 0.1667, 0.5, 0.0611], ["C", 0.3333, 0.8333, 0.0611], ["C", 0.1667, 1.0, 0.0611], ["C", 0.3333, 0.3333, 0.0611], ["C", 0.5, 0.6667, 0.0611], ["C", 0.5, 0.1667, 0.0611], ["C", 0.6667, 0.5, 0.0611], ["C", 0.8333, 0.8333, 0.0611], ["C", 0.6667, 1.0, 0.0611], ["C", 0.8333, 0.3333, 0.0611], ["C", 0.0, 0.6667, 0.0611], ["C", 0.0, 0.1667, 0.0611], ["Si", 0.1667, 0.5, 0.098], ["Si", 0.3333, 0.8333, 0.098], ["Si", 0.1667, 1.0, 0.098], ["Si", 0.3333, 0.3333, 0.098], ["Si", 0.5, 0.6667, 0.098], ["Si", 0.5, 0.1667, 0.098], ["Si", 0.6667, 0.5, 0.098], ["Si", 0.8333, 0.8333, 0.098], ["Si", 0.6667, 1.0, 0.098], ["Si", 0.8333, 0.3333, 0.098], ["Si", 0.0, 0.6667, 0.098], ["Si", 0.0, 0.1667, 0.098], ["C", 0.1667, 0.6667, 0.1103], ["C", 0.3333, 0.0, 0.1103], ["C", 0.1667, 0.1667, 0.1103], ["C", 0.3333, 0.5, 0.1103], ["C", 0.5, 0.8333, 0.1103], ["C", 0.5, 0.3333, 0.1103], ["C", 0.6667, 0.6667, 0.1103], ["C", 0.8333, 0.0, 0.1103], ["C", 0.6667, 0.1667, 0.1103], ["C", 0.8333, 0.5, 0.1103], ["C", 0.0, 0.8333, 0.1103], ["C", 0.0, 0.3333, 0.1103], ["Si", 0.1667, 0.6667, 0.147], ["Si", 0.3333, 0.0, 0.147], ["Si", 0.1667, 0.1667, 0.147], ["Si", 0.3333, 0.5, 0.147], ["Si", 0.5, 0.8333, 0.147], ["Si", 0.5, 0.3333, 0.147], ["Si", 0.6667, 0.6667, 0.147], ["Si", 0.8333, 0.0, 0.147], ["Si", 0.6667, 0.1667, 0.147], ["Si", 0.8333, 0.5, 0.147], ["Si", 0.0, 0.8333, 0.147], ["Si", 0.0, 0.3333, 0.147], ["C", 1.0, 0.5, 0.1591], ["C", 0.1667, 0.8333, 0.1591], ["C", 0.0, 0.0, 0.1591], ["C", 0.1667, 0.3333, 0.1591], ["C", 0.3333, 0.6667, 0.1591], ["C", 0.3333, 0.1667, 0.1591], ["C", 0.5, 0.5, 0.1591], ["C", 0.6667, 0.8333, 0.1591], ["C", 0.5, 1.0, 0.1591], ["C", 0.6667, 0.3333, 0.1591], ["C", 0.8333, 0.6667, 0.1591], ["C", 0.8333, 0.1667, 0.1591], ["Si", 1.0, 0.5, 0.196], ["Si", 0.1667, 0.8333, 0.196], ["Si", 0.0, 0.0, 0.196], ["Si", 0.1667, 0.3333, 0.196], ["Si", 0.3333, 0.6667, 0.196], ["Si", 0.3333, 0.1667, 0.196], ["Si", 0.5, 0.5, 0.196], ["Si", 0.6667, 0.8333, 0.196], ["Si", 0.5, 1.0, 0.196], ["Si", 0.6667, 0.3333, 0.196], ["Si", 0.8333, 0.6667, 0.196], ["Si", 0.8333, 0.1667, 0.196], ["C", 0.1667, 0.6667, 0.2083], ["C", 0.3333, 0.0, 0.2083], ["C", 0.1667, 0.1667, 0.2083], ["C", 0.3333, 0.5, 0.2083], ["C", 0.5, 0.8333, 0.2083], ["C", 0.5, 0.3333, 0.2083], ["C", 0.6667, 0.6667, 0.2083], ["C", 0.8333, 0.0, 0.2083], ["C", 0.6667, 0.1667, 0.2083], ["C", 0.8333, 0.5, 0.2083], ["C", 0.0, 0.8333, 0.2083], ["C", 0.0, 0.3333, 0.2083], ["H", 0.1667, 0.6667, 0.2291], ["H", 0.3333, 0.0, 0.2291], ["H", 0.1667, 0.1667, 0.2291], ["H", 0.3333, 0.5, 0.2291], ["H", 0.5, 0.8333, 0.2291], ["H", 0.5, 0.3333, 0.2291], ["H", 0.6667, 0.6667, 0.2291], ["H", 0.8333, 0.0, 0.2291], ["H", 0.6667, 0.1667, 0.2291], ["H", 0.8333, 0.5, 0.2291], ["H", 0.0, 0.8333, 0.2291], ["H", 0.0, 0.3333, 0.2291], ["O", 0.3144, 0.8283, 0.9169], ["O", 0.6697, 0.9386, 0.8732], ["O", 0.6441, 0.3103, 0.5652], ["O", 0.815, 0.3336, 0.6046], ["Si", 0.0164, 0.0242, 0.9378], ["O", 0.1662, 0.3201, 0.5657], ["O", 0.5888, 0.3694, 0.6721], ["O", 0.1702, 0.5668, 0.6693], ["Nb", 0.8189, 0.4113, 0.9406], ["Nb", 0.8413, 0.0061, 0.5892], ["Si", 0.74, 0.0091, 0.9489], ["O", 0.9273, 0.9476, 0.8679], ["O", 0.5106, 0.0898, 0.6708], ["Nb", 0.7573, 0.3169, 0.7945], ["Nb", 0.2935, 0.5547, 0.6885], ["O", 0.8734, 0.0334, 0.9294], ["O", 0.8371, 0.2547, 0.7666], ["O", 0.9325, 0.1938, 0.8798], ["O", 0.6467, 0.1624, 0.8728], ["O", 0.0529, 0.2059, 0.7441], ["O", 0.4333, 0.8893, 0.6415], ["O", 0.6761, 0.864, 0.9673], ["O", 0.755, 0.011, 0.724], ["O", 0.2508, 0.5185, 0.7271], ["Nb", 0.6001, 0.1684, 0.5919], ["O", 0.917, 0.5993, 0.9261], ["O", 0.8417, 0.2892, 0.9195], ["O", 0.4693, 0.518, 0.822], ["O", 0.0034, 0.4855, 0.5641], ["O", 0.9907, 0.8701, 0.9281], ["O", 0.8967, 0.9561, 0.7727], ["O", 0.2058, 0.331, 0.694], ["Nb", 0.2375, 0.3421, 0.7333], ["O", 0.8449, 0.1814, 0.5644], ["O", 0.6556, 0.4154, 0.7835], ["O", 0.7567, 0.2248, 0.6577], ["O", 0.5442, 0.0226, 0.5641], ["O", 0.473, 0.4745, 0.9687], ["O", 0.6536, 0.393, 0.9155], ["Nb", 0.3004, 0.9629, 0.6552], ["O", 0.9731, 0.1816, 0.6058], ["O", 0.1609, 0.498, 0.6079], ["Nb", 0.7298, 0.842, 0.7939], ["Nb", 0.5823, 0.0129, 0.8429], ["O", 0.71, 0.6654, 0.9224], ["O", 0.5698, 0.2183, 0.6275], ["O", 0.1946, 0.3571, 0.8463], ["O", 0.1592, 0.0771, 0.5982], ["O", 0.6364, 0.1565, 0.8163], ["O", 0.3317, 0.6553, 0.5651], ["O", 0.8384, 0.6806, 0.9673], ["O", 0.6871, 0.5355, 0.6143], ["O", 0.3379, 0.1838, 0.9683], ["O", 0.5096, 0.6693, 0.6097], ["Nb", 0.4992, 0.4512, 0.7904], ["O", 0.9241, 0.1057, 0.8245], ["O", 0.1751, 0.8343, 0.9679], ["O", 0.2986, 0.1494, 0.6624], ["Nb", 0.3527, 0.3244, 0.8417], ["O", 0.9742, 0.0114, 0.5633], ["Nb", 0.3889, 0.3237, 0.6813], ["Si", 0.6205, 0.2547, 0.6582], ["O", 0.8107, 0.1497, 0.9685], ["O", 0.6793, 0.042, 0.6089], ["O", 0.2044, 0.855, 0.6802], ["O", 0.8124, 0.7858, 0.8222], ["O", 0.2026, 0.1294, 0.8489], ["O", 0.6183, 0.6649, 0.7789], ["O", 0.6857, 0.8559, 0.565], ["Nb", 0.0362, 0.1563, 0.852], ["O", 0.9699, 0.4766, 0.9675], ["O", 0.7075, 0.7242, 0.7049], ["O", 0.3554, 0.399, 0.7647], ["O", 0.3253, 0.362, 0.6043], ["O", 0.8984, 0.436, 0.8132], ["O", 0.3336, 0.6762, 0.9675], ["Nb", 0.6826, 0.6557, 0.5934], ["O", 0.4541, 0.7522, 0.6976], ["O", 0.1637, 0.162, 0.9279], ["O", 0.3362, 0.212, 0.5625], ["O", 0.3996, 0.9243, 0.8443], ["Nb", 0.8435, 0.086, 0.756], ["O", 0.4184, 0.5028, 0.6681], ["Si", 0.863, 0.7103, 0.9358], ["O", 0.3985, 0.2686, 0.8093], ["Nb", 0.5819, 0.4979, 0.8999], ["O", 0.1695, 0.867, 0.5684], ["O", 0.6668, 0.6509, 0.8725], ["O", 0.5062, 0.5335, 0.5662], ["Nb", 0.344, 0.5449, 0.5935], ["O", 0.8123, 0.6653, 0.5655], ["Nb", 0.3343, 0.837, 0.9499], ["Si", 0.2213, 0.9637, 0.5956], ["O", 0.8133, 0.8501, 0.6088], ["O", 0.3961, 0.0653, 0.595], ["Nb", 0.6555, 0.8492, 0.6997], ["O", 0.6322, 0.8704, 0.8265], ["O", 0.4051, 0.4385, 0.918], ["O", 0.4805, 0.3726, 0.8704], ["O", 0.6746, 0.3387, 0.9679], ["Nb", 0.316, 0.3233, 0.9479], ["Nb", 0.7499, 0.1166, 0.895], ["Nb", 0.9793, 0.3566, 0.5922], ["O", 0.3895, 0.3027, 0.7174], ["Nb", 0.6278, 0.0209, 0.6461], ["O", 0.7072, 0.928, 0.6645], ["Nb", 0.7508, 0.8236, 0.8542], ["Si", 0.2378, 0.2328, 0.5841], ["O", 0.1829, 0.8833, 0.6234], ["O", 0.6332, 0.0064, 0.9264], ["O", 0.1787, 0.3416, 0.9683], ["O", 0.6742, 0.9709, 0.7769], ["O", 0.4899, 0.9989, 0.9687], ["O", 0.0095, 0.0169, 0.9694]]}, "structure_after_r2scan": {"lattice_angstrom": [[9.228, 5.328, 0.0], [-9.228, 5.328, 0.0], [0.0, 0.0, 51.386]], "sites_fractional": [["Si", 0.0003, 0.4986, 0.5333], ["Si", 0.1683, 0.8402, 0.5352], ["Si", 0.9948, 0.9992, 0.5317], ["Si", 0.1661, 0.329, 0.5324], ["Si", 0.3322, 0.6647, 0.5337], ["Si", 0.3347, 0.172, 0.5317], ["Si", 0.5019, 0.505, 0.5338], ["Si", 0.6681, 0.8361, 0.533], ["Si", 0.5056, 0.0018, 0.5332], ["Si", 0.6632, 0.3286, 0.534], ["Si", 0.8308, 0.6658, 0.5337], ["Si", 0.8339, 0.1682, 0.5323], ["C", 0.1667, 0.6704, 0.5226], ["C", 0.3363, 0.0031, 0.522], ["C", 0.1646, 0.1643, 0.5201], ["C", 0.3322, 0.498, 0.5213], ["C", 0.4986, 0.8316, 0.5215], ["C", 0.5026, 0.3381, 0.5212], ["C", 0.6669, 0.6686, 0.5209], ["C", 0.8311, 0.0016, 0.5198], ["C", 0.6684, 0.1683, 0.5203], ["C", 0.8319, 0.4982, 0.5222], ["C", 0.9996, 0.8329, 0.5218], ["C", 0.0023, 0.3335, 0.5207], ["Si", 0.1667, 0.6679, 0.485], ["Si", 0.3338, 0.0001, 0.4847], ["Si", 0.166, 0.1662, 0.4838], ["Si", 0.3332, 0.4995, 0.4844], ["Si", 0.4997, 0.8328, 0.4846], ["Si", 0.5012, 0.3348, 0.4844], ["Si", 0.6665, 0.6668, 0.4844], ["Si", 0.8325, 0.0002, 0.4838], ["Si", 0.667, 0.1671, 0.4841], ["Si", 0.8326, 0.4992, 0.4849], ["Si", 0.9999, 0.8328, 0.4847], ["Si", 0.0004, 0.3331, 0.4841], ["C", 0.1667, 0.5, 0.4722], ["C", 0.3333, 0.8333, 0.4722], ["C", 0.1667, 1.0, 0.4722], ["C", 0.3333, 0.3333, 0.4722], ["C", 0.5, 0.6667, 0.4722], ["C", 0.5, 0.1667, 0.4722], ["C", 0.6667, 0.5, 0.4722], ["C", 0.8333, 0.8333, 0.4722], ["C", 0.6667, 1.0, 0.4722], ["C", 0.8333, 0.3333, 0.4722], ["C", 0.0, 0.6667, 0.4722], ["C", 0.0, 0.1667, 0.4722], ["Si", 0.1667, 0.5, 0.4353], ["Si", 0.3333, 0.8333, 0.4353], ["Si", 0.1667, 1.0, 0.4353], ["Si", 0.3333, 0.3333, 0.4353], ["Si", 0.5, 0.6667, 0.4353], ["Si", 0.5, 0.1667, 0.4353], ["Si", 0.6667, 0.5, 0.4353], ["Si", 0.8333, 0.8333, 0.4353], ["Si", 0.6667, 1.0, 0.4353], ["Si", 0.8333, 0.3333, 0.4353], ["Si", 0.0, 0.6667, 0.4353], ["Si", 0.0, 0.1667, 0.4353], ["C", 0.1667, 0.6667, 0.423], ["C", 0.3333, 0.0, 0.423], ["C", 0.1667, 0.1667, 0.423], ["C", 0.3333, 0.5, 0.423], ["C", 0.5, 0.8333, 0.423], ["C", 0.5, 0.3333, 0.423], ["C", 0.6667, 0.6667, 0.423], ["C", 0.8333, 0.0, 0.423], ["C", 0.6667, 0.1667, 0.423], ["C", 0.8333, 0.5, 0.423], ["C", 0.0, 0.8333, 0.423], ["C", 0.0, 0.3333, 0.423], ["Si", 0.1667, 0.6667, 0.3863], ["Si", 0.3333, 0.0, 0.3863], ["Si", 0.1667, 0.1667, 0.3863], ["Si", 0.3333, 0.5, 0.3863], ["Si", 0.5, 0.8333, 0.3863], ["Si", 0.5, 0.3333, 0.3863], ["Si", 0.6667, 0.6667, 0.3863], ["Si", 0.8333, 0.0, 0.3863], ["Si", 0.6667, 0.1667, 0.3863], ["Si", 0.8333, 0.5, 0.3863], ["Si", 0.0, 0.8333, 0.3863], ["Si", 0.0, 0.3333, 0.3863], ["C", 1.0, 0.5, 0.3742], ["C", 0.1667, 0.8333, 0.3742], ["C", 0.0, 0.0, 0.3742], ["C", 0.1667, 0.3333, 0.3742], ["C", 0.3333, 0.6667, 0.3742], ["C", 0.3333, 0.1667, 0.3742], ["C", 0.5, 0.5, 0.3742], ["C", 0.6667, 0.8333, 0.3742], ["C", 0.5, 1.0, 0.3742], ["C", 0.6667, 0.3333, 0.3742], ["C", 0.8333, 0.6667, 0.3742], ["C", 0.8333, 0.1667, 0.3742], ["Si", 1.0, 0.5, 0.3373], ["Si", 0.1667, 0.8333, 0.3373], ["Si", 0.0, 0.0, 0.3373], ["Si", 0.1667, 0.3333, 0.3373], ["Si", 0.3333, 0.6667, 0.3373], ["Si", 0.3333, 0.1667, 0.3373], ["Si", 0.5, 0.5, 0.3373], ["Si", 0.6667, 0.8333, 0.3373], ["Si", 0.5, 1.0, 0.3373], ["Si", 0.6667, 0.3333, 0.3373], ["Si", 0.8333, 0.6667, 0.3373], ["Si", 0.8333, 0.1667, 0.3373], ["C", 0.1667, 0.6667, 0.325], ["C", 0.3333, 0.0, 0.325], ["C", 0.1667, 0.1667, 0.325], ["C", 0.3333, 0.5, 0.325], ["C", 0.5, 0.8333, 0.325], ["C", 0.5, 0.3333, 0.325], ["C", 0.6667, 0.6667, 0.325], ["C", 0.8333, 0.0, 0.325], ["C", 0.6667, 0.1667, 0.325], ["C", 0.8333, 0.5, 0.325], ["C", 0.0, 0.8333, 0.325], ["C", 0.0, 0.3333, 0.325], ["H", 0.1667, 0.6667, 0.3042], ["H", 0.3333, 0.0, 0.3042], ["H", 0.1667, 0.1667, 0.3042], ["H", 0.3333, 0.5, 0.3042], ["H", 0.5, 0.8333, 0.3042], ["H", 0.5, 0.3333, 0.3042], ["H", 0.6667, 0.6667, 0.3042], ["H", 0.8333, 0.0, 0.3042], ["H", 0.6667, 0.1667, 0.3042], ["H", 0.8333, 0.5, 0.3042], ["H", 0.0, 0.8333, 0.3042], ["H", 0.0, 0.3333, 0.3042], ["Si", 0.9958, 0.495, 0.9994], ["Si", 0.1653, 0.8318, 0.0004], ["Si", 0.0023, 0.0012, 0.0012], ["Si", 0.1664, 0.333, 0.0006], ["Si", 0.3327, 0.6652, 0.0], ["Si", 0.3351, 0.1674, 0.0008], ["Si", 0.497, 0.4961, 0.9998], ["Si", 0.667, 0.8356, 0.9998], ["Si", 0.499, 0.0004, 0.0006], ["Si", 0.6683, 0.3333, 0.9997], ["Si", 0.8339, 0.6676, 0.9993], ["Si", 0.8297, 0.1622, 0.0004], ["C", 0.1641, 0.6633, 0.0117], ["C", 0.332, 0.9994, 0.0124], ["C", 0.1683, 0.1678, 0.0128], ["C", 0.3326, 0.4999, 0.0123], ["C", 0.4997, 0.8329, 0.0122], ["C", 0.5023, 0.3331, 0.0124], ["C", 0.6652, 0.6663, 0.0107], ["C", 0.8339, 0.9989, 0.0127], ["C", 0.666, 0.1662, 0.0124], ["C", 0.8332, 0.501, 0.012], ["C", 0.9997, 0.8328, 0.0122], ["C", 0.998, 0.3299, 0.0117], ["Si", 0.1658, 0.6656, 0.0487], ["Si", 0.333, 0.0, 0.0491], ["Si", 0.1671, 0.167, 0.0492], ["Si", 0.3332, 0.5001, 0.049], ["Si", 0.5, 0.8331, 0.0489], ["Si", 0.5007, 0.3333, 0.0489], ["Si", 0.6662, 0.6665, 0.0484], ["Si", 0.8332, 0.9998, 0.0491], ["Si", 0.6663, 0.1666, 0.049], ["Si", 0.8333, 0.5003, 0.0487], ["Si", 0.9999, 0.8328, 0.049], ["Si", 0.9996, 0.3325, 0.0488], ["C", 0.1667, 0.5, 0.0611], ["C", 0.3333, 0.8333, 0.0611], ["C", 0.1667, 1.0, 0.0611], ["C", 0.3333, 0.3333, 0.0611], ["C", 0.5, 0.6667, 0.0611], ["C", 0.5, 0.1667, 0.0611], ["C", 0.6667, 0.5, 0.0611], ["C", 0.8333, 0.8333, 0.0611], ["C", 0.6667, 1.0, 0.0611], ["C", 0.8333, 0.3333, 0.0611], ["C", 0.0, 0.6667, 0.0611], ["C", 0.0, 0.1667, 0.0611], ["Si", 0.1667, 0.5, 0.098], ["Si", 0.3333, 0.8333, 0.098], ["Si", 0.1667, 1.0, 0.098], ["Si", 0.3333, 0.3333, 0.098], ["Si", 0.5, 0.6667, 0.098], ["Si", 0.5, 0.1667, 0.098], ["Si", 0.6667, 0.5, 0.098], ["Si", 0.8333, 0.8333, 0.098], ["Si", 0.6667, 1.0, 0.098], ["Si", 0.8333, 0.3333, 0.098], ["Si", 0.0, 0.6667, 0.098], ["Si", 0.0, 0.1667, 0.098], ["C", 0.1667, 0.6667, 0.1103], ["C", 0.3333, 0.0, 0.1103], ["C", 0.1667, 0.1667, 0.1103], ["C", 0.3333, 0.5, 0.1103], ["C", 0.5, 0.8333, 0.1103], ["C", 0.5, 0.3333, 0.1103], ["C", 0.6667, 0.6667, 0.1103], ["C", 0.8333, 0.0, 0.1103], ["C", 0.6667, 0.1667, 0.1103], ["C", 0.8333, 0.5, 0.1103], ["C", 0.0, 0.8333, 0.1103], ["C", 0.0, 0.3333, 0.1103], ["Si", 0.1667, 0.6667, 0.147], ["Si", 0.3333, 0.0, 0.147], ["Si", 0.1667, 0.1667, 0.147], ["Si", 0.3333, 0.5, 0.147], ["Si", 0.5, 0.8333, 0.147], ["Si", 0.5, 0.3333, 0.147], ["Si", 0.6667, 0.6667, 0.147], ["Si", 0.8333, 0.0, 0.147], ["Si", 0.6667, 0.1667, 0.147], ["Si", 0.8333, 0.5, 0.147], ["Si", 0.0, 0.8333, 0.147], ["Si", 0.0, 0.3333, 0.147], ["C", 1.0, 0.5, 0.1591], ["C", 0.1667, 0.8333, 0.1591], ["C", 0.0, 0.0, 0.1591], ["C", 0.1667, 0.3333, 0.1591], ["C", 0.3333, 0.6667, 0.1591], ["C", 0.3333, 0.1667, 0.1591], ["C", 0.5, 0.5, 0.1591], ["C", 0.6667, 0.8333, 0.1591], ["C", 0.5, 1.0, 0.1591], ["C", 0.6667, 0.3333, 0.1591], ["C", 0.8333, 0.6667, 0.1591], ["C", 0.8333, 0.1667, 0.1591], ["Si", 1.0, 0.5, 0.196], ["Si", 0.1667, 0.8333, 0.196], ["Si", 0.0, 0.0, 0.196], ["Si", 0.1667, 0.3333, 0.196], ["Si", 0.3333, 0.6667, 0.196], ["Si", 0.3333, 0.1667, 0.196], ["Si", 0.5, 0.5, 0.196], ["Si", 0.6667, 0.8333, 0.196], ["Si", 0.5, 1.0, 0.196], ["Si", 0.6667, 0.3333, 0.196], ["Si", 0.8333, 0.6667, 0.196], ["Si", 0.8333, 0.1667, 0.196], ["C", 0.1667, 0.6667, 0.2083], ["C", 0.3333, 0.0, 0.2083], ["C", 0.1667, 0.1667, 0.2083], ["C", 0.3333, 0.5, 0.2083], ["C", 0.5, 0.8333, 0.2083], ["C", 0.5, 0.3333, 0.2083], ["C", 0.6667, 0.6667, 0.2083], ["C", 0.8333, 0.0, 0.2083], ["C", 0.6667, 0.1667, 0.2083], ["C", 0.8333, 0.5, 0.2083], ["C", 0.0, 0.8333, 0.2083], ["C", 0.0, 0.3333, 0.2083], ["H", 0.1667, 0.6667, 0.2291], ["H", 0.3333, 0.0, 0.2291], ["H", 0.1667, 0.1667, 0.2291], ["H", 0.3333, 0.5, 0.2291], ["H", 0.5, 0.8333, 0.2291], ["H", 0.5, 0.3333, 0.2291], ["H", 0.6667, 0.6667, 0.2291], ["H", 0.8333, 0.0, 0.2291], ["H", 0.6667, 0.1667, 0.2291], ["H", 0.8333, 0.5, 0.2291], ["H", 0.0, 0.8333, 0.2291], ["H", 0.0, 0.3333, 0.2291], ["O", 0.3148, 0.8237, 0.9175], ["O", 0.6985, 0.9137, 0.8745], ["O", 0.6412, 0.2996, 0.5659], ["O", 0.8143, 0.3155, 0.6054], ["Si", 0.018, 0.0107, 0.9385], ["O", 0.1674, 0.313, 0.5658], ["O", 0.5774, 0.2916, 0.6772], ["O", 0.1446, 0.4804, 0.6733], ["Nb", 0.8266, 0.3942, 0.9409], ["Nb", 0.8411, 0.9961, 0.5887], ["Si", 0.7403, 0.0009, 0.9494], ["O", 0.9471, 0.899, 0.8718], ["O", 0.4911, 0.0182, 0.6668], ["Nb", 0.7633, 0.2563, 0.7902], ["Nb", 0.2729, 0.4701, 0.6913], ["O", 0.8733, 0.0184, 0.9304], ["O", 0.8263, 0.173, 0.763], ["O", 0.9643, 0.1594, 0.884], ["O", 0.6859, 0.1426, 0.8703], ["O", 0.0391, 0.1139, 0.7447], ["O", 0.413, 0.8274, 0.6364], ["O", 0.6752, 0.8575, 0.9677], ["O", 0.7396, 0.9169, 0.7229], ["O", 0.2357, 0.4329, 0.7299], ["Nb", 0.5997, 0.1547, 0.5923], ["O", 0.9193, 0.5836, 0.9272], ["O", 0.8571, 0.2779, 0.9187], ["O", 0.4592, 0.4491, 0.8214], ["O", 0.0006, 0.4773, 0.5646], ["O", 0.9906, 0.856, 0.9289], ["O", 0.8863, 0.8801, 0.774], ["O", 0.1901, 0.2477, 0.6961], ["Nb", 0.2231, 0.2549, 0.7351], ["O", 0.8413, 0.172, 0.5646], ["O", 0.6494, 0.3444, 0.7807], ["O", 0.7386, 0.1502, 0.6575], ["O", 0.5361, 0.0124, 0.5642], ["O", 0.4712, 0.4696, 0.9685], ["O", 0.66, 0.3713, 0.9167], ["Nb", 0.2797, 0.8967, 0.6514], ["O", 0.9773, 0.1718, 0.6052], ["O", 0.1614, 0.486, 0.6079], ["Nb", 0.7225, 0.7687, 0.7956], ["Nb", 0.6095, 0.9751, 0.8432], ["O", 0.7112, 0.644, 0.9224], ["O", 0.5764, 0.2034, 0.6282], ["O", 0.2023, 0.3, 0.8473], ["O", 0.1594, 0.0641, 0.5987], ["O", 0.6596, 0.1083, 0.8147], ["O", 0.3305, 0.6471, 0.5653], ["O", 0.839, 0.6742, 0.9678], ["O", 0.6858, 0.5217, 0.6129], ["O", 0.339, 0.1784, 0.9687], ["O", 0.5099, 0.6559, 0.6097], ["Nb", 0.4938, 0.3752, 0.7905], ["O", 0.9135, 0.0363, 0.8313], ["O", 0.1738, 0.8318, 0.9682], ["O", 0.2847, 0.0815, 0.6625], ["Nb", 0.3642, 0.2704, 0.8436], ["O", 0.9781, 0.0065, 0.5631], ["Nb", 0.3763, 0.2472, 0.6829], ["Si", 0.6098, 0.1916, 0.6586], ["O", 0.8108, 0.1443, 0.9684], ["O", 0.6738, 0.0172, 0.6076], ["O", 0.1801, 0.7759, 0.6746], ["O", 0.822, 0.735, 0.8237], ["O", 0.2155, 0.0766, 0.8517], ["O", 0.6156, 0.59, 0.7807], ["O", 0.6864, 0.8487, 0.5647], ["Nb", 0.0492, 0.104, 0.856], ["O", 0.9754, 0.469, 0.9679], ["O", 0.6925, 0.6407, 0.7], ["O", 0.3412, 0.3119, 0.7667], ["O", 0.3247, 0.3503, 0.6041], ["O", 0.9135, 0.3865, 0.8055], ["O", 0.3325, 0.6722, 0.9678], ["Nb", 0.6828, 0.6451, 0.5928], ["O", 0.4367, 0.6686, 0.6989], ["O", 0.1643, 0.1488, 0.9285], ["O", 0.3325, 0.1968, 0.5628], ["O", 0.4287, 0.8956, 0.8473], ["Nb", 0.827, 0.9995, 0.7549], ["O", 0.4012, 0.4241, 0.6701], ["Si", 0.8642, 0.6949, 0.9364], ["O", 0.4179, 0.2058, 0.8126], ["Nb", 0.5866, 0.4728, 0.9006], ["O", 0.1714, 0.8608, 0.567], ["O", 0.6703, 0.6163, 0.8724], ["O", 0.5045, 0.524, 0.5661], ["Nb", 0.3439, 0.5335, 0.5931], ["O", 0.8144, 0.6591, 0.5653], ["Nb", 0.3325, 0.8326, 0.9504], ["Si", 0.2191, 0.9494, 0.5947], ["O", 0.8123, 0.8408, 0.6087], ["O", 0.3938, 0.0476, 0.5978], ["Nb", 0.6379, 0.7652, 0.6971], ["O", 0.6373, 0.8142, 0.8279], ["O", 0.4083, 0.4199, 0.9176], ["O", 0.4891, 0.3336, 0.8724], ["O", 0.6804, 0.3339, 0.9679], ["Nb", 0.315, 0.3147, 0.9483], ["Nb", 0.7751, 0.0984, 0.8957], ["Nb", 0.9798, 0.3462, 0.592], ["O", 0.3729, 0.2178, 0.7194], ["Nb", 0.6078, 0.9522, 0.6437], ["O", 0.6758, 0.8488, 0.6621], ["Nb", 0.7729, 0.7924, 0.8554], ["Si", 0.2346, 0.2197, 0.5842], ["O", 0.1626, 0.8447, 0.6198], ["O", 0.64, 0.9998, 0.9258], ["O", 0.1769, 0.3347, 0.9682], ["O", 0.6635, 0.8922, 0.777], ["O", 0.4915, 0.9946, 0.9686], ["O", 0.0094, 0.0084, 0.9699]]}, "definitions": "The barrier for holes is the channel's valence edge less the insulator's, and that for electrons is the insulator's conduction edge less the channel's. By our own rule, the glass's valence edge passes over one filled level for every 20 anions, which in oxides usually puts it 0.2 to 0.7 eV under the highest, and with nitrogen can put it further. Its conduction edge passes over up to as many empty levels that are spread over fewer than ten atoms.", "run_times": ["r²SCAN and HSE06 on the channel's crystal (8 atoms): 8 s on 16 vCPUs (Intel Xeon).", "melt, quench and vibrations of the glass with PET-MAD, 6 runs (102 atoms): 1,927 to 2,257 s each on 4 vCPUs (AMD EPYC).", "r²SCAN relaxation of the glass in the DFT code, 6 runs (102 atoms): 293 to 1,144 s each on 16 vCPUs (AMD EPYC, Intel Xeon).", "levels of the glass in the DFT code, once with HSE06 and twice with dielectric-dependent PBE0, 6 runs (102 atoms): 356 to 1,213 s each on 16 vCPUs (AMD EPYC, Intel Xeon).", "melt and quench of the insulator on the channel with PET-MAD, 10 runs (282 atoms): 1,408 to 6,523 s each on 16 vCPUs (AMD EPYC).", "r²SCAN relaxation of the stack in the DFT code, 10 runs (378 atoms): 264 to 439 s each on 16 vCPUs (AMD EPYC, Intel Xeon)."]}